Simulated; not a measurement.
{"material": "amorphous SiO₂/largely crystalline HfO₂ with an oxide layer of 50% La and 50% Sr", "family": "dipole layers between amorphous silica and largely crystalline hafnia", "design": {"dopant": "La", "codopant": "Sr", "share": 50}, "added_cations_1e14_per_cm2": {"La": 3.63, "Sr": 3.63}, "method": "Learned potentials made this structure. NEP89 quenched the two films, and PET-MAD relaxed them, and then, with every mass set to 25 u, melted the middle of the stack at 5000 K, held it at 3200 K for 4.5 ps, cooled it to 1400 K in 9 ps and then to 100 K, and relaxed it. r²SCAN at 500 eV (PAW, Γ point, dipole correction) then relaxed it for up to 12 steps, towards 0.12 eV/Å. Atoms tagged 0 stayed where the potentials put them, and those tagged 2 moved as one body. The undoped stacks' and crystalline oxides' values were calculated beforehand in the DFT code, with the same PAW files. A threshold shift is the vacuum step of a blank, which is the same stack with a layer of HfO₂, less this stack's.", "check_against_measurements": "This method missed its check: for six elements, differences between mean shifts were 0.32 V off, where 0.25 was allowed and predicting no change gives 0.44. That supports a large change's direction, and not its size. The other quantities are unchecked. Measured with Sr alone, in other stacks: the most negative of five caps of unknown dose (Kirsch et al., Applied Physics Letters, 2008), whose shifts were 0.25 to 0.6 V in size (Sivasubramani et al., VLSI Symposium 2007).", "limits": "There is no silicon channel, gate metal or fixed charge, and the layer was put at the interface by hand. The potentials have no explicit long-range electrostatics. PET-MAD's energies favour large dipoles more than r²SCAN's do, so it probably exaggerates differences between layers. The slab's free faces can set its gap. The melt's height is fixed by an assumed volume for each oxide, which the added thickness mostly repeats.", "note": "This is one small glass. Its step scatters from glass to glass by 0.6 to 1.2 V, depending on the layer, so only the mean of many is a prediction. A state's shares are as the DFT code divides it among the atoms, and another division would give other shares.", "zero_of_the_shifts": "The blank only adds HfO₂ to HfO₂, which should shift nothing, yet its vacuum step lies 0.26 ± 0.05 V from that of the stack with no layer, for an unknown cause. So the zero of these shifts is unsure by about that much, and those from the blank were mostly more negative than the measured ones.", "threshold_shift_of_all_cells_V": {"mean": -0.976, "standard_error": 0.083, "cells": 127, "mean_from_the_stack_with_no_layer": -0.716}, "r2SCAN": {"vacuum_step_hafnia_less_silica_eV": -1.304, "slab_gap_eV": 4.112, "highest_filled_state_shares": {"O": 0.94, "Si": 0.0, "Hf": 0.04, "La": 0.01, "Sr": 0.01}, "lowest_empty_state_shares": {"O": 0.45, "Si": 0.0, "Hf": 0.52, "La": 0.04, "Sr": 0.0}, "threshold_shift_V": -0.084, "largest_force_left_eV_per_angstrom": 0.081, "dopants": {"La": {"effective_coordination_number": 5.69, "oxygen_bond_angstrom": 2.454, "share_of_its_oxygens_on_Si": 0.43, "share_of_its_oxygens_on_Hf": 0.57}, "Sr": {"effective_coordination_number": 5.53, "oxygen_bond_angstrom": 2.607, "share_of_its_oxygens_on_Si": 0.4, "share_of_its_oxygens_on_Hf": 0.65}}, "Si_O_Si_bridges": 43, "oxygens_on_one_Si": 11, "O_O_bonds": 0}, "structure_from_the_learned_potentials": {"cell_angstrom": [10.5, 10.5, 29.0], "elements": "O O O Si O O Si Si O O O O O O Si O O Si Si O O O Si O O Si Si Si Si O O O Si Si O O O O O O O O O Si O Si O O O O O O Si Si Si O Si O Si O Si O O Si O Si Si O O O O O O O Hf O O O Hf O O O Hf O O O O Hf Hf Hf O Hf Hf Hf O Hf Hf O Hf O Hf Hf O O O Hf Hf O O O O O Hf O O O Hf O O O Hf Hf O Hf O Hf Hf O O O O O O O O O Hf O O O O O O O O O O La Sr La O Sr Sr O O O La O La O Sr O", "tags": "001010111011001110000110000011110101011110001100110011000111111100001100212122211211121222112121112111212212211112122212222121111112221122221212111111111111111111", "positions_angstrom": [[1.993, 1.491, 8.725], [4.124, 2.274, 7.328], [1.962, 9.153, 12.115], [9.264, 4.665, 5.804], [6.702, 7.757, 11.748], [5.684, 2.677, 5.296], [4.919, 10.216, 9.33], [1.64, 3.721, 15.416], [8.465, 9.235, 10.106], [8.797, 4.752, 7.358], [5.895, 8.98, 9.714], [0.86, 5.736, 9.601], [2.145, 7.383, 7.788], [10.11, 0.345, 8.48], [5.249, 4.077, 10.01], [8.164, 9.93, 13.997], [5.758, 2.98, 11.13], [0.971, 0.713, 7.717], [4.201, 2.12, 5.722], [4.209, 0.537, 5.36], [8.827, 8.846, 5.813], [7.928, 2.489, 11.916], [8.645, 10.488, 9.048], [0.707, 1.694, 6.435], [6.186, 9.282, 5.793], [2.077, 8.446, 6.555], [9.853, 7.606, 6.123], [4.667, 9.713, 6.181], [6.782, 1.598, 10.841], [5.223, 6.239, 13.297], [9.782, 4.616, 11.676], [6.432, 4.37, 8.917], [0.854, 7.152, 8.753], [9.227, 3.112, 11.099], [7.365, 2.613, 7.427], [5.193, 5.502, 10.801], [4.688, 10.034, 7.769], [3.613, 10.05, 10.311], [0.778, 6.674, 12.033], [0.761, 8.278, 9.939], [4.331, 9.893, 12.954], [10.065, 7.369, 7.749], [2.804, 2.816, 5.149], [7.881, 3.848, 8.345], [5.606, 1.106, 9.7], [7.031, 9.076, 10.844], [1.689, 9.894, 7.16], [1.978, 3.761, 7.426], [10.439, 2.09, 11.268], [3.781, 3.595, 9.435], [3.549, 8.567, 5.88], [7.71, 10.076, 7.816], [3.54, 9.224, 11.712], [0.798, 5.22, 11.177], [2.926, 2.761, 8.295], [8.186, 3.61, 5.13], [1.425, 3.113, 6.041], [4.032, 7.705, 11.469], [9.732, 9.454, 13.82], [9.928, 8.937, 12.252], [5.318, 6.773, 11.798], [0.088, 0.321, 14.067], [8.047, 1.256, 9.818], [0.706, 8.262, 11.562], [9.304, 6.249, 5.387], [7.235, 2.443, 5.805], [7.643, 9.903, 6.206], [7.726, 0.898, 5.514], [8.856, 3.599, 9.59], [1.839, 4.177, 11.755], [0.268, 4.088, 5.47], [0.856, 7.983, 5.572], [8.302, 4.822, 23.817], [1.966, 8.405, 19.532], [1.758, 3.069, 23.441], [4.114, 3.184, 17.939], [8.299, 1.322, 23.813], [0.286, 10.07, 22.056], [9.672, 8.319, 22.342], [5.288, 5.112, 16.042], [1.589, 4.316, 19.64], [0.284, 3.071, 22.054], [4.742, 5.123, 18.008], [6.901, 7.334, 15.52], [9.058, 4.914, 19.999], [3.009, 10.077, 21.858], [4.615, 8.556, 20.287], [1.758, 10.07, 23.443], [1.758, 6.568, 23.437], [7.009, 6.57, 23.445], [6.755, 5.028, 18.257], [3.164, 2.812, 19.671], [4.424, 8.322, 22.339], [6.868, 8.739, 17.098], [3.052, 8.322, 23.809], [5.991, 10.102, 19.931], [8.688, 6.99, 19.521], [0.172, 6.39, 18.755], [7.005, 3.069, 23.442], [9.944, 1.078, 20.255], [8.944, 0.824, 18.452], [10.364, 4.299, 18.179], [0.609, 1.321, 23.869], [8.347, 7.283, 17.563], [3.052, 4.819, 23.808], [9.672, 1.32, 22.342], [3.757, 8.409, 18.408], [5.861, 8.324, 23.87], [5.534, 3.069, 22.051], [2.187, 1.126, 19.271], [7.256, 1.131, 19.497], [9.053, 2.726, 17.952], [7.44, 5.632, 16.345], [3.011, 6.572, 21.853], [7.257, 8.675, 19.293], [5.537, 6.572, 22.055], [4.42, 1.319, 22.342], [0.611, 4.823, 23.867], [9.836, 8.36, 20.298], [8.26, 10.07, 21.858], [7.007, 10.07, 23.442], [9.67, 4.82, 22.342], [8.302, 8.32, 23.815], [6.199, 10.287, 13.863], [0.611, 8.317, 23.868], [1.792, 6.337, 19.926], [0.977, 10.207, 19.905], [4.562, 4.546, 20.133], [6.142, 1.578, 14.475], [4.666, 1.427, 20.286], [5.174, 9.96, 18.105], [8.259, 6.57, 21.859], [0.287, 6.569, 22.048], [5.86, 4.82, 23.866], [8.003, 10.396, 16.923], [3.11, 6.343, 18.458], [4.423, 4.82, 22.337], [5.858, 1.319, 23.868], [3.005, 3.066, 21.854], [3.051, 1.322, 23.817], [9.525, 5.202, 16.614], [8.256, 3.074, 21.858], [0.062, 10.133, 18.161], [5.538, 10.071, 22.049], [2.885, 8.86, 16.691], [1.752, 5.336, 15.146], [2.817, 2.72, 14.87], [4.43, 7.291, 15.204], [5.666, 3.861, 13.759], [6.987, 3.386, 19.89], [7.86, 4.53, 14.712], [0.472, 8.124, 16.913], [8.731, 1.925, 14.903], [6.747, 0.034, 11.702], [5.236, 7.304, 17.564], [1.254, 3.459, 16.985], [10.055, 5.621, 14.196], [5.509, 9.441, 15.512], [1.498, 1.948, 12.787], [0.32, 3.293, 14.44], [3.905, 0.966, 16.463], [10.086, 8.118, 14.689]]}, "structure_after_r2SCAN": {"cell_angstrom": [10.5, 10.5, 29.0], "elements": "O O O Si O O Si Si O O O O O O Si O O Si Si O O O Si O O Si Si Si Si O O O Si Si O O O O O O O O O Si O Si O O O O O O Si Si Si O Si O Si O Si O O Si O Si Si O O O O O O O Hf O O O Hf O O O Hf O O O O Hf Hf Hf O Hf Hf Hf O Hf Hf O Hf O Hf Hf O O O Hf Hf O O O O O Hf O O O Hf O O O Hf Hf O Hf O Hf Hf O O O O O O O O O Hf O O O O O O O O O O La Sr La O Sr Sr O O O La O La O Sr O", "tags": "001010111011001110000110000011110101011110001100110011000111111100001100212122211211121222112121112111212212211112122212222121111112221122221212111111111111111111", "positions_angstrom": [[1.993, 1.491, 8.725], [4.124, 2.274, 7.328], [2.011, 9.128, 12.116], [9.264, 4.665, 5.804], [6.713, 7.747, 11.72], [5.684, 2.677, 5.296], [4.935, 10.229, 9.324], [1.787, 3.793, 15.342], [8.472, 9.226, 10.089], [8.797, 4.752, 7.358], [5.904, 8.987, 9.701], [0.844, 5.732, 9.575], [2.145, 7.383, 7.788], [10.11, 0.345, 8.48], [5.255, 4.066, 9.989], [8.235, 9.965, 13.947], [5.765, 2.977, 11.122], [0.971, 0.713, 7.717], [4.201, 2.12, 5.722], [4.209, 0.537, 5.36], [8.827, 8.846, 5.813], [7.937, 2.49, 11.907], [8.65, 10.485, 9.044], [0.707, 1.694, 6.435], [6.186, 9.282, 5.793], [2.077, 8.446, 6.555], [9.853, 7.606, 6.123], [4.667, 9.713, 6.181], [6.803, 1.604, 10.822], [5.222, 6.206, 13.231], [9.808, 4.62, 11.666], [6.43, 4.362, 8.895], [0.854, 7.152, 8.753], [9.239, 3.118, 11.097], [7.365, 2.613, 7.427], [5.21, 5.504, 10.744], [4.688, 10.034, 7.769], [3.643, 10.072, 10.326], [0.801, 6.683, 12.001], [0.792, 8.291, 9.921], [4.414, 9.795, 12.944], [10.065, 7.369, 7.749], [2.804, 2.816, 5.149], [7.881, 3.848, 8.345], [5.629, 1.118, 9.681], [7.042, 9.073, 10.824], [1.689, 9.894, 7.16], [1.978, 3.761, 7.426], [10.448, 2.099, 11.259], [3.782, 3.587, 9.433], [3.549, 8.567, 5.88], [7.71, 10.076, 7.816], [3.581, 9.196, 11.698], [0.811, 5.228, 11.147], [2.926, 2.761, 8.295], [8.186, 3.61, 5.13], [1.425, 3.113, 6.041], [4.044, 7.682, 11.389], [9.802, 9.492, 13.768], [9.969, 8.974, 12.199], [5.329, 6.763, 11.745], [0.155, 0.356, 14.017], [8.065, 1.263, 9.804], [0.745, 8.273, 11.54], [9.304, 6.249, 5.387], [7.235, 2.443, 5.805], [7.643, 9.903, 6.206], [7.726, 0.898, 5.514], [8.848, 3.613, 9.595], [1.877, 4.207, 11.706], [0.268, 4.088, 5.47], [0.856, 7.983, 5.572], [8.426, 4.81, 23.708], [2.082, 8.405, 19.433], [1.882, 3.057, 23.332], [4.281, 3.182, 17.858], [8.424, 1.31, 23.704], [0.411, 10.058, 21.947], [9.797, 8.307, 22.233], [5.407, 5.098, 15.996], [1.723, 4.324, 19.562], [0.409, 3.059, 21.945], [4.877, 5.148, 17.968], [7.017, 7.312, 15.419], [9.193, 4.884, 19.895], [3.134, 10.065, 21.749], [4.748, 8.535, 20.184], [1.883, 10.058, 23.334], [1.883, 6.556, 23.328], [7.134, 6.557, 23.336], [6.889, 5.067, 18.218], [3.288, 2.814, 19.565], [4.549, 8.31, 22.23], [6.983, 8.72, 17.003], [3.177, 8.31, 23.7], [6.104, 10.095, 19.828], [8.806, 6.969, 19.409], [0.285, 6.38, 18.655], [7.13, 3.057, 23.333], [10.063, 1.068, 20.146], [9.072, 0.807, 18.332], [10.489, 4.297, 18.087], [0.734, 1.308, 23.76], [8.47, 7.282, 17.458], [3.177, 4.807, 23.699], [9.797, 1.308, 22.233], [3.869, 8.407, 18.314], [5.986, 8.311, 23.761], [5.659, 3.056, 21.942], [2.307, 1.128, 19.21], [7.386, 1.105, 19.377], [9.192, 2.704, 17.826], [7.533, 5.623, 16.271], [3.136, 6.559, 21.744], [7.381, 8.671, 19.193], [5.661, 6.559, 21.946], [4.544, 1.307, 22.233], [0.736, 4.81, 23.758], [9.959, 8.343, 20.189], [8.385, 10.058, 21.749], [7.132, 10.058, 23.333], [9.795, 4.808, 22.233], [8.427, 8.308, 23.706], [6.272, 10.285, 13.82], [0.736, 8.305, 23.759], [1.882, 6.347, 19.85], [1.087, 10.2, 19.805], [4.705, 4.533, 20.042], [6.127, 1.558, 14.492], [4.804, 1.428, 20.178], [5.277, 9.959, 18.008], [8.384, 6.558, 21.75], [0.411, 6.557, 21.939], [5.985, 4.808, 23.757], [8.106, 10.391, 16.826], [3.243, 6.345, 18.421], [4.548, 4.808, 22.228], [5.983, 1.307, 23.759], [3.13, 3.053, 21.746], [3.176, 1.309, 23.708], [9.638, 5.191, 16.533], [8.381, 3.061, 21.749], [0.203, 10.123, 18.053], [5.663, 10.059, 21.94], [3.008, 8.736, 16.56], [1.866, 5.412, 15.091], [2.983, 2.834, 14.756], [4.48, 7.28, 15.153], [5.69, 3.858, 13.742], [7.102, 3.341, 19.783], [7.941, 4.504, 14.657], [0.598, 8.095, 16.819], [8.821, 1.965, 14.851], [6.764, 0.039, 11.674], [5.361, 7.297, 17.497], [1.429, 3.498, 16.913], [10.133, 5.646, 14.144], [5.62, 9.413, 15.452], [1.574, 1.995, 12.733], [0.454, 3.337, 14.402], [4.174, 1.081, 16.335], [10.172, 8.152, 14.62]]}, "run_times": ["melt and quench of 2 cells with the learned potential PET-MAD, 64 runs (162 atoms): 2,197 to 5,242 s each on 4 vCPUs (AMD EPYC, Intel Xeon).", "r²SCAN relaxation, 128 runs (162 atoms): 117 to 1,333 s each on 16 vCPUs (AMD EPYC, Intel Xeon).", "HSE06 single point, 4 runs (162 atoms): 443 to 691 s each on 16 vCPUs (AMD EPYC)."]}